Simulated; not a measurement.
{"formula": "La5Ni6", "space_group": "Cmmm", "property": "Bader charges", "method": {"name": "r²SCAN, with Bader's analysis of the density", "program": "our DFT code", "known_error": "In our tests on over 100 crystals, our DFT code's and VASP's mean charges of an element differed by 0.01 e in the median, and by about 0.3 e at most, in perchlorates, where our DFT code's match a calculation with all the electrons."}, "notes": ["Sites are numbered by element in the order of the structure's list, and are given only where an element's atoms differ by 0.05 e or more.", "A Bader charge is not an oxidation state: in a salt it's usually smaller, and in an alloy it also counts how the atoms share the space.", "Our own script averages the atoms' charges, and gives any maximum of the density on a bond between two like atoms of a non-metal or metalloid to those atoms.", "Electrons between the atoms, as in an electride, count as an atom's unless the density has a maximum there."], "values": {"mean_charges_e": {"La": 1.18, "Ni": -0.99}, "charges_of_unlike_sites_e": {"La1": 1.4, "La2": 1.13, "La3": 1.13, "Ni1": -1.13, "Ni2": -1.06, "Ni3": -0.78}, "mean_basin_volumes_Å3": {"La": 23.8, "Ni": 20.0}}, "structure": {"cell": {"a": 4.201, "b": 28.977, "c": 3.935}, "sites": [["La", "2a", 0, 0, 0], ["La", "4i", 0, 0.3894, 0], ["La", "4j", 0, 0.199, 0.5], ["Ni", "4i", 0, 0.277, 0], ["Ni", "4j", 0, 0.0856, 0.5], ["Ni", "4j", 0, 0.4594, 0.5]], "relaxed_in": "r²SCAN", "starting_structure": "a calculated one from the Alexandria database"}, "ground_state": {"method": "r²SCAN", "program": "our DFT code", "energy_above_hull_meV_per_atom": 9, "magnetic_order": "none"}, "run_times": {"this_property": ["Our DFT code, r²SCAN single point with Bader charges (11 atoms, 384 k-points): 65 s on 4 vCPUs (AMD EPYC)."]}}